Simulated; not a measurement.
{"formula": "Sr2Rh3CuGa4", "space_group": "P-4m2", "property": "Bader charges", "method": {"name": "r²SCAN, with Bader's analysis of the density", "program": "our DFT code", "known_error": "In our tests on over 100 crystals, our DFT code's and VASP's mean charges of an element differed by 0.01 e in the median, and by about 0.3 e at most, in perchlorates, where our DFT code's match a calculation with all the electrons."}, "notes": ["Sites are numbered by element in the order of the structure's list, and are given only where an element's atoms differ by 0.05 e or more.", "A Bader charge is not an oxidation state: in a salt it's usually smaller, and in an alloy it also counts how the atoms share the space.", "Our own script averages the atoms' charges, and gives any maximum of the density on a bond between two like atoms of a non-metal or metalloid to those atoms.", "Electrons between the atoms, as in an electride, count as an atom's unless the density has a maximum there."], "structure": {"cell": {"a": 4.319, "c": 10.15}, "sites": [["Sr", "2g", 0, 0.5, 0.2462], ["Rh", "1a", 0, 0, 0], ["Rh", "2g", 0, 0.5, 0.6265], ["Cu", "1b", 0.5, 0.5, 0], ["Ga", "1c", 0.5, 0.5, 0.5], ["Ga", "1d", 0, 0, 0.5], ["Ga", "2g", 0, 0.5, 0.8769]], "relaxed_in": "r²SCAN", "starting_structure": "a calculated one from the Alexandria database"}, "values": {"mean_charges_e": {"Sr": 1.39, "Rh": -1.04, "Cu": -0.27, "Ga": 0.15}, "charges_of_unlike_sites_e": {"Rh1": -0.9, "Rh2": -1.11, "Ga1": 0.28, "Ga2": 0.29, "Ga3": 0.03}, "mean_basin_volumes_Å3": {"Sr": 17.8, "Rh": 23.4, "Cu": 16.6, "Ga": 16.7}}, "ground_state": {"method": "r²SCAN", "program": "our DFT code", "energy_above_hull_meV_per_atom": 68, "magnetic_order": "none"}, "run_times": {"this_property": ["Our DFT code, r²SCAN single point with Bader charges (10 atoms, 486 k-points): 49 s on 4 vCPUs (AMD EPYC)."]}}